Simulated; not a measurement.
{"reaction": "[In(OSiMe3)3]2 → 2 In(OSiMe3)3", "what": "Splitting the dimer of tris(trimethylsiloxo)indium, in the gas", "ligands": {"OSiMe3": "trimethylsiloxo"}, "about": "Each species is calculated as one uncharged molecule in vacuum, in its lowest form found, whatever its form in a real solid, liquid or vapour. Molecules are chosen to fill series, and some have never been made.", "series": ["Splitting the dimer of M(OSiMe3)3, in the gas", "Splitting the dimer of InZ3, in the gas"], "method": {"program": "The DFT code, in Gaussian basis sets, with all electrons and scalar relativity (X2C).", "structures": "Shapes, conformers and spins were searched with the learned potential OrbMol-v2. The lowest few of each spin were then relaxed in PBE0-D3(BJ), which also gave the harmonic vibrations. That used x2c-TZVPPall on C and H, and the energies' basis on other atoms.", "energies": "Single points on those structures, each with a search for lower electronic states, in x2c-TZVPPall (quadruple zeta from K on) with added diffuse functions, and with no counterpoise correction. Open shells are unrestricted, and so is a singlet where that lowers it. Each species has the spin that is lowest in ωB97M-V, which is the main method. ωB97M(2) is a double hybrid.", "thermal_terms": "An ideal gas at 1 bar, of rigid rotors with PBE0-D3(BJ)'s unscaled harmonic vibrations. The entropy of modes under about 100 cm⁻¹ is damped by Grimme's formula. Only one conformer counts, so entropies and free energies of floppy molecules are rough. All the methods share these terms, and the spin–orbit shift.", "charges_and_bond_orders": "Intrinsic charges and spin populations come from the DFT code's own form of intrinsic atomic orbitals, and bond orders are Wiberg–Mayer indices in similar orbitals.", "spin_orbit_coupling": "Its shift is that of self-consistent two-component PBE0, in a triple-zeta basis with spin–orbit core potentials on heavy atoms. A light degenerate radical has its first-order lowering instead, and a free F, Cl or Br atom has its hydride's shift plus that lowering (an atom's from the DFT code's built-in PBE atom)."}, "check_against_measurements": "This reaction counts as unchecked, as the check had too few cases like it. On 20 measured enthalpies of splitting dimers (halides of Li, Na, K, Al, Ga, In, Sn and Fe, and Al2Me6), ωB97M-V is off by a mean of 5 kJ/mol (3.1%), and passes the marks that were set beforehand.", "check_of_the_search": "Of 139 random reactions that were searched again, with 2.5 times the effort and other random starts, 0 of 263 species and 2 of 32 saddles came out over 4 kJ/mol lower. The largest fall in a barrier was 41 kJ/mol (13%). The reaction enthalpies moved by a mean of 0.1 kJ/mol (0.04%). That leaves out 1 whose repeat hadn't ended.", "products_less_reactants": {"enthalpy_at_298_K_kJ_per_mol": {"ωB97M-V": 268.4, "PBE0-D3(BJ)": 262.9, "r²SCAN-D4": 257.3, "ωB97M(2)": 259.5}, "agreement": "The 4 values agree on its sign. They span 11 kJ/mol, or 4% of ωB97M-V's.", "its_parts_kJ_per_mol": {"ωB97M-V electronic energy": 274.6, "spin–orbit shift": -0.2, "PBE0-D3(BJ) zero-point energy": -6.6, "heating to 298 K": 0.6}, "PBE0-D3(BJ)_entropy_at_298_K_J_per_mol_K": 253, "ωB97M-V_Gibbs_energy_at_1_bar_kJ_per_mol": {"298 K": 193, "500 K": 140, "700 K": 88}, "D3(BJ)_dispersion's_part_of_PBE0's_value_kJ_per_mol": 80.7}, "ceilings_on_the_rate": {"method": "A rough ceiling, as no path was searched: the equilibrium constant, times the rate at which the two products would rejoin if every collision of hard spheres 5 Å across did so, and at most kT/h. A barrier to rejoining, a change of spin or the need to line up makes the real rate lower, perhaps by powers of ten. It's the forward rate alone, in the high-pressure limit, so a small molecule at a reactor's pressure can be far slower, and a surface far faster. The rates aren't checked against measurements, and an error of 10 kJ/mol changes one 8-fold at 300 °C. The methods share their entropies, whose error can be tenfold too, and isn't in the spread.", "200 °C": {"log10_of_the_rate_per_s": {"ωB97M-V": -7.1, "PBE0-D3(BJ)": -6.5, "r²SCAN-D4": -5.9, "ωB97M(2)": -6.1}, "spread_across_methods_in_powers_of_ten": 1.2, "in_ωB97M-V": {"set_by": "the products' parting", "ΔH_kJ_per_mol": 266, "log10_of_the_prefactor_of_exp(−ΔH/RT)_per_s": 22.3}}, "300 °C": {"log10_of_the_rate_per_s": {"ωB97M-V": -1.9, "PBE0-D3(BJ)": -1.4, "r²SCAN-D4": -0.9, "ωB97M(2)": -1.1}, "spread_across_methods_in_powers_of_ten": 1.0, "in_ωB97M-V": {"set_by": "the products' parting", "ΔH_kJ_per_mol": 264, "log10_of_the_prefactor_of_exp(−ΔH/RT)_per_s": 22.2}}, "400 °C": {"log10_of_the_rate_per_s": {"ωB97M-V": 1.7, "PBE0-D3(BJ)": 2.1, "r²SCAN-D4": 2.6, "ωB97M(2)": 2.4}, "spread_across_methods_in_powers_of_ten": 0.9, "in_ωB97M-V": {"set_by": "the products' parting", "ΔH_kJ_per_mol": 263, "log10_of_the_prefactor_of_exp(−ΔH/RT)_per_s": 22.1}}}, "species": [{"species": "[In(OSiMe3)3]2", "name": "tris(trimethylsiloxo)indium dimer", "formula": "C18H54In2O6Si6", "spin": "singlet", "starts_relaxed": {"by the learned potential": 92, "by DFT, until clearly higher": 3}, "in_PBE0-D3(BJ)": {"bonds_to_the_centre": [{"ligand": "OSiMe3", "count": 4, "distances_Å": {"In–O": 1.97}, "bond_order": 0.75, "relaxed_force_constant_N_per_m": 302, "ligand's_intrinsic_charge_e": -0.47}, {"ligand": "OSiMe3", "count": 2, "binds": "bridging", "distances_Å": {"In–O": [2.112, 2.113]}, "sum_of_those_bonds'_orders": 0.91, "ligand's_intrinsic_charge_e": -0.37}], "angles_degrees": {"O–In–O": [80, 107, 108, 116, 117, 122]}, "distance_between_the_centres_Å": 3.228, "bond_order_between_the_centres": 0.03, "centre's_charge_e": {"intrinsic": 1.32, "Bader": 1.95}, "dipole_moment_D": 0.03, "highest_filled_level_eV": -7.63, "orbital_gap_eV": 6.11, "zero_point_energy_kJ_per_mol": 1816.1, "entropy_at_298_K_J_per_mol_K": 1312, "strongest_harmonic_infrared_bands_[cm⁻¹,km/mol]": [[870, 1523], [942, 1300], [976, 779], [1271, 345], [1280, 353]], "atoms_Å": "In 0.000 0.000 0.000; C -2.367 1.702 2.439; Si -1.502 0.092 2.848; C -2.645 -1.333 2.425; C -1.028 0.031 4.651; O -0.122 -0.036 1.966; H -2.640 1.733 1.380; H -1.720 2.558 2.647; H -3.284 1.826 3.020; H -2.919 -1.311 1.366; H -3.572 -1.289 3.002; H -2.168 -2.293 2.635; H -0.351 0.851 4.901; H -0.519 -0.906 4.887; H -1.907 0.110 5.295; C -0.827 -1.167 -3.467; Si -2.187 -0.357 -2.464; C -3.042 0.951 -3.488; C -3.430 -1.660 -1.950; O -1.576 0.365 -1.127; H -0.040 -0.460 -3.743; H -1.228 -1.589 -4.392; H -0.353 -1.981 -2.914; H -3.808 1.462 -2.900; H -3.527 0.511 -4.363; H -2.335 1.705 -3.843; H -3.886 -2.143 -2.818; H -2.960 -2.440 -1.346; H -4.231 -1.215 -1.354; C 2.551 -4.057 -1.099; Si 1.319 -3.166 -0.020; C -0.394 -3.886 -0.170; C 1.870 -3.122 1.756; O 1.247 -1.597 -0.599; H 2.259 -4.018 -2.151; H 2.635 -5.108 -0.814; H 3.546 -3.615 -1.000; H -0.415 -4.913 0.201; H -1.116 -3.314 0.419; H -0.734 -3.896 -1.208; H 2.886 -2.729 1.827; H 1.215 -2.472 2.342; H 1.860 -4.118 2.203; In 2.860 -0.502 -1.410; C 5.234 -2.198 -3.810; Si 4.331 -0.626 -4.277; C 5.454 0.838 -3.945; C 3.822 -0.660 -6.072; O 2.965 -0.481 -3.376; H 5.521 -2.177 -2.755; H 4.603 -3.076 -3.972; H 6.146 -2.328 -4.398; H 5.755 0.866 -2.893; H 6.367 0.790 -4.543; H 4.951 1.780 -4.180; H 3.156 -1.503 -6.268; H 3.291 0.256 -6.342; H 4.690 -0.753 -6.730; C 6.277 1.168 0.591; Si 5.030 -0.143 1.069; C 3.652 0.651 2.061; C 5.872 -1.463 2.091; O 4.443 -0.850 -0.288; H 5.815 1.951 -0.016; H 6.713 1.646 1.472; H 7.092 0.732 0.008; H 2.860 -0.059 2.313; H 4.038 1.058 2.999; H 3.189 1.475 1.513; H 6.340 -1.033 2.979; H 6.649 -1.963 1.508; H 5.162 -2.223 2.424; C 0.339 3.576 -0.319; Si 1.543 2.659 -1.406; C 3.266 3.362 -1.294; C 0.963 2.597 -3.172; O 1.612 1.096 -0.810; H 0.648 3.549 0.728; H 0.260 4.624 -0.618; H -0.662 3.141 -0.396; H 3.292 4.385 -1.676; H 3.973 2.777 -1.889; H 3.624 3.380 -0.262; H -0.058 2.212 -3.221; H 1.602 1.935 -3.761; H 0.973 3.587 -3.632"}}, {"species": "In(OSiMe3)3", "name": "tris(trimethylsiloxo)indium", "formula": "C9H27InO3Si3", "spin": "singlet", "starts_relaxed": {"by the learned potential": 48, "by DFT, until clearly higher": 2}, "in_PBE0-D3(BJ)": {"bonds_to_the_centre": [{"ligand": "OSiMe3", "count": 3, "distances_Å": {"In–O": 1.961}, "bond_order": 0.78, "relaxed_force_constant_N_per_m": 312, "ligand's_intrinsic_charge_e": -0.46}], "angles_degrees": {"O–In–O": [120]}, "centre's_charge_e": {"intrinsic": 1.37, "Bader": 1.89}, "dipole_moment_D": 0.01, "highest_filled_level_eV": -7.84, "orbital_gap_eV": 6.03, "zero_point_energy_kJ_per_mol": 904.8, "entropy_at_298_K_J_per_mol_K": 783, "strongest_harmonic_infrared_bands_[cm⁻¹,km/mol]": [[517, 104], [760, 145], [860, 561], [923, 1855], [1273, 372]], "atoms_Å": "In 0.000 0.000 0.000; C 0.867 4.368 1.687; Si 1.422 2.794 0.854; C 2.138 3.157 -0.836; C 2.710 1.914 1.887; O 0.091 1.832 0.695; H 0.439 4.158 2.670; H 1.703 5.058 1.823; H 0.105 4.875 1.091; H 1.400 3.642 -1.480; H 3.006 3.817 -0.766; H 2.465 2.235 -1.325; H 3.020 0.982 1.406; H 2.324 1.674 2.881; H 3.604 2.530 2.017; C 1.195 -3.662 0.091; Si 1.780 -2.437 -1.198; C 0.730 -2.623 -2.736; C 3.584 -2.702 -1.591; O 1.631 -0.903 -0.609; H 1.768 -3.565 1.016; H 0.138 -3.502 0.325; H 1.300 -4.691 -0.262; H 0.821 -3.626 -3.160; H -0.326 -2.458 -2.505; H 1.027 -1.906 -3.505; H 3.929 -1.981 -2.334; H 3.756 -3.706 -1.988; H 4.198 -2.583 -0.696; C -3.609 1.176 -0.629; Si -3.207 -0.360 0.360; C -3.187 0.074 2.180; C -4.444 -1.714 0.015; O -1.724 -0.931 -0.087; H -2.878 1.966 -0.431; H -4.595 1.570 -0.368; H -3.606 0.968 -1.701; H -2.457 0.863 2.382; H -2.928 -0.795 2.790; H -4.163 0.436 2.513; H -4.447 -1.975 -1.045; H -4.201 -2.615 0.583; H -5.454 -1.402 0.290"}}], "notes_on_the_results": {"remarks": ["The dimer is bridged by 2 OSiMe3."]}, "run_times": ["search over shapes, conformers and spins, with the learned potential OrbMol-v2, 2 runs (43 to 86 atoms): 683 to 1,622 s each on 4 vCPUs (AMD EPYC, Intel Xeon).", "PBE0-D3(BJ) relaxations and vibrations, in the DFT code (86 atoms): 209 s on one H200.", "single points in four functionals, with PBE0's charges and bond orders, in the DFT code (86 atoms): 78 s on one H200.", "PBE0-D3(BJ) relaxations and vibrations, in the DFT code (43 atoms): 1,137 s on 16 vCPUs (AMD EPYC).", "single points in four functionals, with PBE0's charges and bond orders, in the DFT code (43 atoms): 368 s on 16 vCPUs (AMD EPYC).", "PBE0 single points without and with spin–orbit coupling, in the DFT code (86 atoms): 70 s on 32 vCPUs (AMD EPYC).", "PBE0 single points without and with spin–orbit coupling, in the DFT code (43 atoms): 50 s on 16 vCPUs (AMD EPYC)."]}